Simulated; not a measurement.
{"fragment": "Al(CH3)3", "formula": "AlC3H9", "covered_by": "Cl*, 14 in the cell, or 10.0 a nm²", "face": "Al₃Ti(110)", "about": "Part of a network of reactions for the thermal atomic layer deposition of Al3Ti on itself. The slab was cut from the crystal at rev-vdW-DF2's lattice (a = 3.833, c = 8.610 Å), and is 8.1 Å thick, with its lowest 57% of atoms held and Al outermost. In rev-vdW-DF2 it had the lowest surface energy of 23 endings of 9 low-index faces that aren't polar, each in its smallest cell, at chemical potentials midway between those of the film's equilibria with its two neighbouring solids. In rev-vdW-DF2's tests of this slab with Cl, CO and an adatom, a finer k-mesh than the energies' moved an energy of adsorption by up to 0.03 eV (1.9%), a wider cell (where the site was the same) by 0.007 eV (0.5%), and more held layers by 0.07 eV (4.5%), where the percentages are of those energies' mean size.", "method": "Plane-wave PAW DFT in our DFT code. rev-vdW-DF2 made the structures and vibrations, from starts that learned potentials proposed, and r²SCAN+rVV10, optB88-vdW and RPBE are single points on those structures. optB88-vdW is close kin to rev-vdW-DF2, so their agreement shows little. RPBE has no dispersion, so it binds large fragments too weakly, to the slab and to each other. A star marks what is adsorbed. Energies are electronic, with no zero-point energy unless they say so. PET-MAD ran with D3 dispersion. The slab is Al66Ti18, with its lowest 48 atoms held, in a cell of 1.40 nm² by 27.5 Å, with a dipole correction. Its k-mesh is 2×2 shifted for structures and 3×3 shifted for energies, which are extrapolated from a Gaussian smearing of 0.2 eV. Each energy had a search for lower electronic states. rev-vdW-DF2's also tested for a magnet, and the other methods have spin only where it found one. In a bond or a structure the slab's atoms are marked (s) and the layer's (l), and z is from the slab's highest atom under the layer alone. Atoms count as bonded within 1.22 times the sum of their covalent radii plus 0.1 Å, and hollows of different stacking aren't told apart. Wavenumbers are with the slab held still, so by the reduced mass the stretch of a bond to one of its atoms is too low, by up to about half where that atom is much the lighter. The layer is held still too, so the stretch of a heavy atom's bond to one of its light atoms can be several times too low. The layer's copies are spectators, and whatever the equation names is added to them. Every structure has that same count, which stay whole on the slab but are arranged anew, and its energy is taken against the layer alone, as its own search arranged it, which needn't be the lowest way. What is added can squeeze the spectators into the rest of a small cell, which can cost more than on a wide face at this coverage. Only a metal atom that is added, bare or in a complex, may bond to spectators, and not if one of its ligands is their like. Any other bond to one counts as another species, and so as another step. Whether such a layer would form, or last at a process's temperature, isn't tested here.", "the_layer_alone_in_rev-vdW-DF2": {"copies_by_their_bonds": {"Cl to 2 Al": 10, "Cl to 2 Al and 1 Ti": 4}, "it_rebuilds_the_face": "It moves atoms of the slab by up to about 1.5 Å."}, "known_errors": ["Against 9 binding energies of H, O and small molecules on Ru, Rh and Ir, derived from measurements, the mean absolute error was 0.33 eV (29% of the mean size) in rev-vdW-DF2, 0.49 (43%) in r²SCAN+rVV10, 0.33 (29%) in optB88-vdW and 0.29 (25%) in RPBE. In rev-vdW-DF2, all of them were too strong. RPBE's error is mostly that of NH₃ and two alkanes, which it binds too weakly or not at all. In rev-vdW-DF2, 7 differences between them of over 0.2 eV (0.61 on average) were 25% off, and 100% had the right sign. So rev-vdW-DF2 missed our pass mark (0.2 eV and 25%, with differences under 50% off and 85% right in sign). Trends between faces are barely tested. No measured case had a halogen, a precursor or a large ligand, or was on Mo or a compound.", "In all 26 whole reactions that were checked against tabulated enthalpies (of metal halides, carbonyls and RuO₄), all four methods put the way from the gaseous precursor to the film too far uphill, by a mean 1.6 to 1.9 eV a molecule (47% to 57% of the mean size). Their spread doesn't show this error, and how it's shared among the steps is unknown.", "That check is of clean faces. Among spectators only two values were checked, water's binding among O on Ru and CO's barrier to burning among O on Rh (with 0.44 of a layer, against the measured 0.5), and the mean absolute error was 0.18 eV (20% of the mean size) in rev-vdW-DF2, 0.33 (37%) in r²SCAN+rVV10, 0.18 (21%) in optB88-vdW and 0.27 (30%) in RPBE. These are too few for a pass.", "A lower arrangement may exist. A fragment that is no step's reactant has seldom had such a start.", "Of 161 random states and tops on covered faces, a search twice as long from another seed found one lower by over 0.1 eV for 29 (18%), by 1.12 eV at most, and only a higher one for 25. It found one for 1 of the 2 that had none.", "In 14 random cases with no spin in the narrower cells, VASP's r²SCAN+rVV10 gave the saddles' heights over their two ends within 0.008 eV of this program's on average (1.0% of their mean size), and 0.04 eV at worst."], "search": "The learned potential PET-MAD relaxed 112 starts, and then 96 changes to the lowest. The starts brought the free molecule down onto the layer or into a hole in it, or took its poses from the clean face, so a lower form may lie behind a barrier. Some were set aside, as one of the slab's atoms left its site (37 starts); it broke up (4 starts). Another learned potential relaxed the lowest again. DFT relaxed 5 of the proposed structures.", "reaction": "Al(CH3)3(g) → Al(CH3)3*", "its_energy_eV": {"covered": {"rev-vdW-DF2": -0.56, "r²SCAN+rVV10": -0.58, "optB88-vdW": -0.72, "RPBE": 0.19, "range": "0.91 eV, 178% of their mean size (0.16 eV without RPBE)", "signs": "differ, but only by RPBE's"}, "clean": {"rev-vdW-DF2": -0.94, "r²SCAN+rVV10": -1.12, "optB88-vdW": -0.89, "RPBE": -0.05}}, "rise_from_the_clean_face_eV": {"rev-vdW-DF2": 0.38, "r²SCAN+rVV10": 0.55, "optB88-vdW": 0.17, "RPBE": 0.24, "range": "0.38 eV, 113% of their mean size (0.38 eV without RPBE)", "signs": "agree"}, "in_rev-vdW-DF2": {"bonded": "it lies clear of the slab; Al to a spectator's Cl", "bonded_on_the_clean_face": "Al to 2 Al and 1 Ti; C to 1 Al (×2)", "bonds_to_the_slab_Å": "none, and the nearest contact is 4.09 Å", "own_bonds_Å": {"Al1–C2": 1.98, "Al1–C6": 1.98, "Al1–C10": 1.98}, "bader_charge_e": 0.01, "bader_charges_e": {"Al1": 2.26, "C2": -0.71, "C6": -0.7, "C10": -0.7}, "work_function_eV": {"the_layer_alone": 5.12, "with_it": 5.39}, "wavenumbers_cm-1": "32 34 50 65 75 88 93 102 111 172 174 180 501 558 564 568 620 625 687 721 725 1171 1176 1179 1397 1399 1400 1404 1405 1410 2918 2918 2920 2978 2979 2980 2996 2997 3001", "to_the_nearest_spectators_Å": ["Al1–Cl(l) 2.69", "H9–Cl(l) 3.17", "H3–Cl(l) 3.34"], "structure_Å": "Al1 0.00 0.00 3.64; C2 0.08 1.98 3.60; H3 -0.53 2.40 2.79; H4 -0.32 2.40 4.54; H5 1.11 2.37 3.49; C6 1.65 -1.05 3.93; H7 1.92 -1.05 5.00; H8 2.52 -0.64 3.38; H9 1.53 -2.11 3.64; C10 -1.74 -0.90 3.92; H11 -2.60 -0.30 3.59; H12 -1.79 -1.87 3.39; H13 -1.89 -1.12 4.99; Cl(l) 0.02 -0.52 1.01; Cl(l) 0.00 -3.93 1.55; Cl(l) 0.00 3.96 -0.12"}, "notes": ["Al(CH3)3* is bound differently on the clean face (Al to 2 Al and 1 Ti; C to 1 Al (×2)), so the two faces' values are of unlike states."], "doubts": ["Some of these results are doubtful; see the notes after them."], "notes_on_the_results": {"doubts": ["Al(CH3)3*, with the layer, moves an atom of the slab by about 1.54 Å, so it doesn't simply lie on the face as that was cut.", "In rev-vdW-DF2 3 of 5 starts of Al(CH3)3* on the clean face didn't stay as they were. The lowest of those became Al(CH3)* + 2 CH3*, 0.27 eV below the given state, which may be short-lived."]}, "run_times": ["a search for a fragment's layers with the learned potential PET-MAD (108 atoms): 3,457 s on 16 vCPUs (AMD EPYC).", "anneals by molecular dynamics, and relaxations with a learned potential, and not DFT (98 atoms): 117 s on one shared H100.", "relaxations with a learned potential, and not DFT, 2 runs (98 to 111 atoms): 2 s each on one shared H100.", "rev-vdW-DF2 relaxation of a slab in our DFT code, 7 runs (98 to 111 atoms): 88 to 602 s each on 16 vCPUs (AMD EPYC, Intel Xeon).", "rev-vdW-DF2 single point on a slab in our DFT code, with a search for lower electronic states, 4 runs (98 to 111 atoms): 44 to 246 s each on 16 vCPUs (AMD EPYC, Intel Xeon).", "a search for a fragment's poses with the learned potential PET-MAD (97 atoms): 842 s on 16 vCPUs (AMD EPYC).", "a search for a fragment's poses among spectators with the learned potential PET-MAD (111 atoms): 1,257 s on 16 vCPUs (AMD EPYC).", "r²SCAN+rVV10 single point on a slab in our DFT code, with a search for lower electronic states, 2 runs (98 to 111 atoms): 136 to 313 s each on 16 vCPUs (AMD EPYC, Intel Xeon).", "optB88-vdW single point on a slab in our DFT code, with a search for lower electronic states, 2 runs (98 to 111 atoms): 65 s each on 16 vCPUs (AMD EPYC, Intel Xeon).", "RPBE single point on a slab in our DFT code, with a search for lower electronic states, 2 runs (98 to 111 atoms): 37 to 48 s each on 16 vCPUs (AMD EPYC, Intel Xeon).", "rev-vdW-DF2 force constants of an adsorbate by finite differences in our DFT code, 3 runs (111 atoms): 323 to 754 s each on 16 vCPUs (AMD EPYC, Intel Xeon)."]}